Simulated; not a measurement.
{"formula": "NaWF6", "space_group": "C2/m", "property": "relaxed structure and formation energy", "method": {"name": "r²SCAN+U (U = 3 eV on W)", "program": "dft", "known_error": "On oxides and halides with a U in our tests, it missed measured formation enthalpies by 0.03 eV per atom and volumes by 1% on average. Its competing phases and elements may have used any of our builds. Put on one zero, their energies agreed within 0.13 meV per atom in nine of ten, but about one magnetic run in fifty ended in another state."}, "notes": ["A learned potential took the relaxation's first steps, and DFT finished it. No distortion of lower symmetry was looked for, except any that an order of spins or orbitals brings, so the crystal may be unstable against one.", "The values with spin–orbit coupling rest on a further run, with no atom moved and the spins started along c. All the others leave it out.", "The hull is built from a list of measured and predicted phases of these elements, in the same method. Most of those were relaxed by a learned potential and then loosely by DFT, which in a few left the potential's cell as it was.", "The energies of the metals with a U, and of O₂, F₂ and Cl₂, each have a shift that is fitted to measured formation enthalpies.", "In our tests on fluorides of Cr and Co, the method favoured the metal's higher valence by about 0.2 eV per metal atom, which bears on the energy above the hull.", "A label such as F1 counts that element's sites, in the structure's order.", "The formation energy is relative to bcc Na, W's fitted energy and F₂'s fitted energy.", "The formation energy isn't corrected for spin–orbit coupling.", "The gap in r²SCAN+U may be too narrow, but a U on Mo or W can also open a gap in a crystal that is really a metal.", "The magnetic orders were compared without spin–orbit coupling, which is strong on W, and can change which is lowest.", "r²SCAN+U can choose the wrong magnetic order, or give one to a crystal that really has none.", "A U can give moments to a compound with one d electron that really has none, as it does the metal SrVO₃, and VO₂, whose ions really pair.", "With a U, an order of the d orbitals can distort a crystal far more than it really does."], "caution": "Some of these results are doubtful; see the notes after them.", "values": {"formation_energy_eV_per_atom": -2.901, "energy_above_hull_meV_per_atom": 0, "band_gap_eV": 2.05, "gap_is_direct": false, "least_direct_gap_eV": 2.09, "density_g_per_cm3": 3.95, "volume_Å3_per_atom": 16.88, "magnetic_order": "ferromagnetic", "kind_of_order_is_decided_in_this_method": false, "net_moment_μB_per_formula_unit": 1.0, "band_gap_with_spin_orbit_eV": 1.92, "dimensions_of_bonding": 3, "is_polar": false, "nearest_neighbours_Å": {"W–F": 1.9, "Na–F": 2.27}, "neighbours": {"Na": "6 F at 2.27 Å [NaF₆ octahedron]", "W": "6 F (4 at 1.90 and 2 at 1.91 Å) [WF₆ octahedron, angles 87 to 93°]", "F1": "1 W at 1.91 Å and 1 Na at 2.27 Å", "F2": "1 W at 1.90 Å and 1 Na at 2.27 Å"}, "lowest_mixture_of_other_formulas": [{"formula": "Na2WF6", "space_group": "P4_2/mnm", "share_of_atoms": 0.562, "formation_energy_eV_per_atom": -2.916, "structure_is_from": "OQMD"}, {"formula": "WF6", "space_group": "Pnma", "share_of_atoms": 0.438, "formation_energy_eV_per_atom": -2.807, "structure_is_from": "the Materials Project"}], "energy_above_that_mixture_meV_per_atom": -33}, "measured": ["Measured on NaWF6 (phase not stated): formation enthalpy -2211 kJ/mol (single crystal).", "Measured on NaWF6 (phase not stated): formation enthalpy -2.864 eV/atom (single crystal)."], "structure": {"cell": {"a": 9.595, "b": 6, "c": 5.571, "beta": 122.66}, "sites": [["Na", "2a", 0, 0, 0], ["W", "2d", 0, 0.5, 0.5], ["F", "4i", 0.2698, 0, 0.362], ["F", "8j", 0.0479, 0.2701, 0.7679]], "relaxed_in": "r²SCAN+U (U = 3 eV on W)", "before_relaxation": {"source": "a calculated one, made by putting other elements into a structure from the Materials Project or the Crystallography Open Database and relaxing it with the learned potential PET-OMat", "space_group": "Fm-3m", "cell": {"a": 8.516}, "sites": [["Na", "4a", 0, 0, 0], ["W", "4b", 0.5, 0.5, 0.5], ["F", "24e", 0.2722, 0, 0]]}}, "notes_on_the_results": {"notes": ["The lowest orders that were compared lie within 1 meV per magnetic atom of each other, so in this method the crystal would order only below about 10 K, if at all, unless other pairs of spins couple more strongly.", "The crystal's relaxation moved far from the starting structure.", "The crystal's relaxation began in space group Fm-3m with 8 atoms in the primitive cell, and didn't keep that symmetry.", "Through its 6 F, Na shares corners with 6 W. Through its 6 F, W shares corners with 6 Na.", "Another structure of this formula, one built by analogy with a form of NaMoF₆, in space group Immm, lies 3 meV per atom above the crystal, which counts as a tie, and its volume is about 7% larger.", "The magnetic order is undecided, since the lowest states are too close to rank with confidence.", "Occupations of the d shells' natural orbitals, out of 1 for each spin, with U = 3 eV on W: W, majority 0.97, 0.32, 0.31, 0.24 × 2 and minority 0.30 × 2, 0.23 × 2, 0.19.", "The electrons with a U may settle in several states, and this is the lowest that a search found in this cell. The orbitals with a U have less symmetry than the starting structure, and the atoms were free to follow.", "The band gap is indirect, from a point near k = (0, 0.42, 0.5) to Γ. Both edges of the gap belong to the majority spin. The least direct gap within one spin lies at the zone-boundary point k = (0.5, 0.5, −0.5). Here k is in the reciprocal axes of the conventional cell."]}, "run_times": {"relaxation_and_ground_state": ["r²SCAN+U single point (8 atoms, 4×4×4 k-mesh, spin-polarised): 9 s on 4 vCPUs (Intel Xeon Platinum 8259CL).", "r²SCAN+U search for the lowest filling of the orbitals, 3 runs (8 atoms, spin-polarised, light settings): from 4 s (3×3×3 k-mesh) to 69 s (16 k-points) on 4 vCPUs, summing to 2.0 min.", "r²SCAN+U single point, 24 runs: from 4 s (8 atoms, 4×4×4 k-mesh, spin-polarised) to 52 s (16 atoms, 160 k-points, spin-polarised) on 4 vCPUs, summing to 4.6 min.", "r²SCAN+U relaxation, 5 runs (spin-polarised): from 9 s (8 atoms, 4×4×4 k-mesh, 5 steps) to 35 s (8 atoms, 4×4×4 k-mesh, 21 steps) on 4 vCPUs, summing to 79 s.", "r²SCAN+U relaxation (16 atoms, 32 k-points, spin-polarised, 16 steps): 19 s on 16 vCPUs (AMD EPYC).", "r²SCAN+U single point with band energies, 3 runs (8 atoms, spin-polarised): from 8 s (48 k-points, bands at 18 k-points) to 31 s (320 k-points, bands at 145 k-points) on 4 vCPUs (Intel Xeon 6975P-C), summing to 63 s.", "r²SCAN+U+SOC single point with band energies, 2 runs (8 atoms, 48 k-points): 15 s (bands at 18 k-points) and 40 s (with a search for the band edges over many further k-points) on 16 vCPUs (AMD EPYC).", "Together these used 56 vCPU-minutes."]}}